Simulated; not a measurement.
{"formula": "La4AsPS2", "space_group": "P2/m", "property": "Bader charges", "method": {"name": "r²SCAN+rVV10, with Bader's analysis of the density", "program": "our DFT code", "known_error": "In our tests on over 100 crystals, our DFT code's and VASP's mean charges of an element differed by 0.01 e in the median, and by about 0.3 e at most, in perchlorates, where our DFT code's match a calculation with all the electrons."}, "notes": ["A Bader charge is not an oxidation state: in a salt it's usually smaller, and in an alloy it also counts how the atoms share the space.", "Our own script averages the atoms' charges, and gives any maximum of the density on a bond between two like atoms of a non-metal or metalloid to those atoms.", "Electrons between the atoms, as in an electride, count as an atom's unless the density has a maximum there."], "structure": {"cell": {"a": 7.313, "b": 4.245, "c": 7.356, "beta": 109.56}, "sites": [["La", "2m", 0.2471, 0, 0.7455], ["La", "2n", 0.2498, 0.5, 0.2535], ["As", "1a", 0, 0, 0], ["P", "1f", 0, 0.5, 0.5], ["S", "1e", 0.5, 0.5, 0], ["S", "1g", 0.5, 0, 0.5]], "relaxed_in": "r²SCAN+rVV10", "starting_structure": "a calculated one from the Alexandria database"}, "values": {"mean_charges_e": {"La": 1.64, "As": -1.75, "P": -1.83, "S": -1.49}, "mean_basin_volumes_Å3": {"La": 22.6, "As": 33.6, "P": 32.0, "S": 29.5}}, "ground_state": {"method": "r²SCAN+rVV10", "program": "our DFT code", "energy_above_hull_meV_per_atom": 3, "magnetic_order": "none"}, "run_times": {"this_property": ["Our DFT code, r²SCAN+rVV10 single point with Bader charges (8 atoms, 420 k-points): 12 s on 16 vCPUs (AMD EPYC)."]}}